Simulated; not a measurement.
{"formula": "Ag2ZnSiS4", "space_group": "Pc", "property": "point defect", "of": {"defect": "Sr on Ag's site", "site": ["Ag", "2a", 0, 0.1536, 0]}, "method": {"name": "r²SCAN supercell at one k-point, searched from several starting structures in PBEsol, corrected for its size, and set against HSE06's band edges", "program": "VASP 6.6.1, with our DFT code for the band edges and the permittivity, and pydefect 0.10.1 for the correction", "known_error": "Twenty donors' levels were 0.15 eV from measured ones on average, but the seven deeper than 0.1 eV were 0.4 off and the worst 1.4; formation energies were 0.5 eV off for Schottky and Frenkel pairs, nearly all in halides, and a like calculation of neutral oxygen vacancies was 0.8 eV off."}, "notes": ["The remaining notes are on the crystal's structure and ground state.", "r²SCAN puts Cu's and Ag's filled d levels too high, so such a compound's gap is typically 0.6 to 1.1 eV too narrow, and can close."], "values": {"host_band_gap_eV": 2.95, "stable_charges": [1, 0], "further_charges_may_be_stable": true, "transition_levels": [{"charges": "+1/0", "above_valence_band_eV": 2.91, "below_conduction_band_eV": 0.04, "kind": "shallow donor"}], "formation_energy_with_fermi_level_at_valence_band_top_eV": {"+1": -0.25, "0": 2.66, "-1": 6.02}, "formation_energy_with_fermi_level_in_mid_gap_eV": 1.23, "growth_for_these_energies": {"favours_the_defect": "most", "chemical_potentials_from_elements_at_0_K_eV": {"Sr": -4.57, "Ag": 0.0}, "in_equilibrium_with": ["elemental Ag", "solid ZnS from the Materials Project", "solid SrSi₂S₅ from our own calculations", "solid SrAg₂SiS₄ from Alexandria"]}}, "structure": {"cell": {"a": 6.427, "b": 6.553, "c": 10.163, "beta": 128.8}, "sites": [["Ag", "2a", 0, 0.1536, 0], ["Ag", "2a", 0.234, 0.3205, 0.7475], ["Zn", "2a", 0.7418, 0.3142, 0.242], ["Si", "2a", 0.4979, 0.184, 0.4951], ["S", "2a", 0.1529, 0.1994, 0.4816], ["S", "2a", 0.4096, 0.3156, 0.2733], ["S", "2a", 0.6124, 0.1265, 0.0075], ["S", "2a", 0.8166, 0.3406, 0.7188]], "relaxed_in": "r²SCAN", "starting_structure": "a calculated one from the Materials Project"}, "ground_state": {"method": "r²SCAN", "program": "our DFT code", "energy_above_hull_meV_per_atom": 0, "magnetic_order": "none"}, "notes_on_the_results": {"notes": ["Charges from +1 to −1 were calculated, in a supercell of 64 atoms whose images lie 12.1 Å apart. There, at one mean-value k-point, away from Γ, VASP relaxed ten defect structures with PBEsol, and then, with r²SCAN, the best at each charge that the defect held. A relaxation stops, often at its first step in the second functional, once it is predicted to gain under 4 meV more in the first or 8 meV in the second, and that gain is counted. One that runs out of steps may have up to 50 meV left. The size correction (after Kumagai and Oba) uses a static permittivity of 8.5 to 8.7 by axis. Of two sites it is on the one that is lowest at a charge of +1, by 0.26 eV in PBEsol. Its other charges were started only there, and on another site its levels may differ.", "Aligned by the mean electrostatic potential, HSE06's valence-band top lies 0.52 eV below r²SCAN's, and its conduction-band bottom 0.20 eV above r²SCAN's, whose gap is 2.24 eV with the supercell's settings. Unless it is said below, a deep level stays put while those edges move, so its depth changes by that edge's shift.", "The level (+1/0) is shallow: no deeper state of its electron was found by a search that began in PBEsol, and a hydrogen-like model with a calculated band mass of 0.23 free-electron masses binds it by roughly 0.043 eV. No negative state was found to be stable in the gap (though the crossing (+1/−1) lies only 0.18 eV inside the conduction band).", "At a charge of +1, it has 5 S at 2.83 to 3.39 Å, where Ag had 4 S at 2.55 to 2.61 Å, and lies 0.4 Å off the site.", "At a charge of −1 it or the atoms near it can rearrange, but the best such structure that was found misses being stable by 0.40 eV where it comes nearest: it has 5 S at 2.80 to 3.00 Å, where Ag had 4 S at 2.55 to 2.61 Å, and lies 0.5 Å off the site, and one S atom has moved 1.1 Å off its site.", "At a charge of −1 each of the search's usual starting structures that settled in PBEsol left the extra electrons in its conduction band, which lies too low, or just below it, in an orbital that reaches far from the defect. In the perfect supercell, the best of nine other k-points puts the lowest empty level 0.42 eV higher than the usual one does. So four distorted starting structures were relaxed again at that k-point, whose total energies can't be set against the usual one's. The lowest structure that kept those electrons localised was relaxed in r²SCAN at the usual k-point, and kept them there too. Their orbital's largest share, 22%, is on one S. In that structure one Ag and one Si have closed up from 3.88 to 2.57 Å apart, and have 20% and 17% of the orbital.", "With the Fermi level less than 0.25 eV above the valence-band top its energy is below zero, so it would form until it had pushed the Fermi level back.", "A DX centre isn't ruled out, since the search tried only a few distorted starting structures at a charge of −1. Only the nearest neighbours are listed, so longer bonds may be left out. HSE06 often makes so wide a gap too narrow, by a few tenths of an eV or, in the widest, by over 2 eV, so levels may lie further from one edge or both than is given, and one just inside the true gap may be missed. The edges' error also passes into the formation energies of charged states, and of those with a shallow or localised carrier."]}, "run_times": {"this_property": ["Our DFT code, r²SCAN single point (16 atoms, 36 k-points): 14 s on 4 vCPUs (AMD EPYC).", "Our DFT code, HSE06 single point with band energies (16 atoms, 36 k-points, bands at 1 k-point): 2.1 min on 16 vCPUs (AMD EPYC).", "Our DFT code, r²SCAN single point with band energies (16 atoms, 60 k-points, bands at 4 k-points): 22 s on 4 vCPUs (AMD EPYC).", "Our DFT code, r²SCAN DFPT Γ-point phonons, permittivity and Born charges with their ground state (16 atoms, 48 k-points, further k-points of its own for the field's response): 1.8 min on 16 vCPUs (AMD EPYC).", "pydefect, finite-size charge corrections, 16 runs: 2 to 3 s each on 4 vCPUs, summing to 37 s.", "Its runs, timed or not, include those on the perfect crystal, and any on an element, but not those behind its hull of competing phases."]}}